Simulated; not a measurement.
{"formula": "Ni6SiSe2", "space_group": "I4mm", "property": "magnetic ground state among collinear orders", "method": {"name": "r²SCAN", "program": "dft", "known_error": "On metals of V to Ni other than oxides and halides in our tests, it told rightly whether a magnet has a net moment or is an antiferromagnet in 82 of 96, made strong magnets' net moments 14% too large on average, and gave moments to 13 of 22 that have no magnetic order. Its competing phases and elements may have used any of our builds. Put on one zero, their energies agreed within 0.13 meV per atom in nine of ten, but about one magnetic run in fifty ended in another state."}, "notes": ["The moments are spins alone, and a site's is that within a sphere whose radius is about 0.4 of its atom's shortest bond.", "A label such as Ni2 counts that element's sites, in the structure's order.", "The polarisation is averaged over about 0.1 eV.", "Moments that are too large can reverse the polarisation's sign, as they do in iron.", "In our tests r²SCAN made most magnetic metals' net moments too large, a few by over half. A weak moment can be several times too large, and even a large one may not be real."], "caution": "Some of these results are doubtful; see the notes after them.", "structure": {"cell": {"a": 3.551, "c": 18.23}, "sites": [["Ni", "2a", 0, 0, 0], ["Ni", "2a", 0, 0, 0.299], ["Ni", "4b", 0, 0.5, 0.0915], ["Ni", "4b", 0, 0.5, 0.4082], ["Si", "2a", 0, 0, 0.4984], ["Se", "2a", 0, 0, 0.1733], ["Se", "2a", 0, 0, 0.8175]], "relaxed_in": "r²SCAN", "starting_structure": "a calculated one from the Materials Project"}, "values": {"magnetic_order": "ferrimagnetic", "kind_of_order_is_decided_in_this_method": true, "net_moment_μB_per_formula_unit": 0.06, "magnetisation_T": 0.007, "site_moments_μB": {"Ni2": [0.33, -0.29], "Ni3": 0.09, "Ni4": -0.06}, "spin_polarisation_at_fermi_level_percent": 9, "list_of_orders": [{"order": "spins opposed in half of the Ni2–Ni2 pairs at 3.55 Å, half of the Ni2–Ni3 pairs at 4.18 Å and all of the Ni2–Ni2 pairs at 5.02 Å", "energy_meV_per_magnetic_atom": -4.3}, {"order": "parallel spins on Ni3 with Ni4 opposed", "energy_meV_per_magnetic_atom": 0}, {"order": "no moments", "energy_meV_per_magnetic_atom": 2.8}]}, "ground_state": {"method": "r²SCAN", "program": "dft", "energy_above_hull_meV_per_atom": 52}, "notes_on_the_results": {"notes": ["By their coarse meshes of k-points, the list's energies can be several meV off.", "Spins are opposed in half of the Ni2–Ni2 pairs at 3.55 Å and in all at 5.02 Å. The pairs that Se bridges at over 140° are Ni–Se–Ni at 5.02 Å (165°), all opposed. DFT often gives a metal weak moments that the real one lacks, so this one's may not be real.", "This is the lowest state found from eight collinear starts. The list's distances and energies, per magnetic atom, are from rougher runs with fewer k-points, on the structure relaxed from parallel spins. The order that ends lowest has half of Ni2–Ni2 at 3.55 Å and all at 5.02 Å opposed. With the full k-points, and relaxed only where that promised a gain, this state lies 4.2 meV per magnetic atom below the state with weak moments. Relaxing this order promised next to no gain, so its structure is the one to which the parallel start relaxed. The atoms that count as magnetic here are 1/6 of the Ni."]}}